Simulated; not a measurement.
{"formula": "NiPt", "space_group": "R-3m", "property": "magnetic ground state among collinear orders", "method": {"name": "r²SCAN", "program": "dft", "known_error": "On metals of V to Ni other than oxides and halides in our tests, it told rightly whether a magnet has a net moment or is an antiferromagnet in 82 of 96, made strong magnets' net moments 14% too large on average, and gave moments to 13 of 22 that have no magnetic order. Its competing phases and elements may have used one too. Put on one zero, their energies agreed within 0.13 meV per atom in nine of ten, but about one magnetic run in fifty ended in another state."}, "notes": ["The moments are spins alone, and a site's is that within a sphere whose radius is about 0.4 of its atom's shortest bond.", "The values with spin–orbit coupling rest on a further run, with no atom moved and the spins started along c. All the others leave it out.", "Moments that are too large can reverse the polarisation's sign, as they do in iron.", "In our tests r²SCAN made most magnetic metals' net moments too large, a few by over half. A weak moment can be several times too large, and even a large one may not be real."], "caution": "Some of these results are doubtful; see the notes after them.", "structure": {"cell": {"a": 2.702, "c": 12.707}, "sites": [["Ni", "3a", 0, 0, 0], ["Pt", "3b", 0, 0, 0.5]], "relaxed_in": "r²SCAN", "starting_structure": "a calculated one from the Materials Project"}, "values": {"magnetic_order": "ferromagnetic", "kind_of_order_is_decided_in_this_method": true, "net_moment_μB_per_formula_unit": 1.14, "magnetisation_T": 0.5, "site_moments_μB": {"Ni": 1.02, "Pt": 0.22}, "spin_polarisation_at_fermi_level_percent": -41, "with_spin_orbit": {"sizes_of_spin_moments_μB": {"Ni": 1.0, "Pt": 0.21}, "net_spin_moment_μB_per_formula_unit": 1.11}, "without_it_on_the_same_k_points": {"sizes_of_spin_moments_μB": {"Ni": 1.02, "Pt": 0.22}, "net_spin_moment_μB_per_formula_unit": 1.14}, "list_of_orders": [{"order": "parallel spins", "energy_meV_per_magnetic_atom": 0}, {"order": "spins opposed in none of the Ni–Ni pairs at 2.70 Å and half at 4.51 Å", "energy_meV_per_magnetic_atom": 71}, {"order": "spins opposed in 1/3 of the Ni–Ni pairs at 2.70 Å and 1/6 at 4.51 Å", "energy_meV_per_magnetic_atom": 85}, {"order": "spins opposed in none of the Ni–Ni pairs at 2.70 Å and all at 4.51 Å", "energy_meV_per_magnetic_atom": 119}]}, "measured": ["Measured on Ni0.5Pt0.5 (alloy, Fm-3m): ordered moment 0.28 μB (for Ni, magnetic diffuse neutron scattering).", "Measured on Ni0.5Pt0.5 (alloy, Fm-3m): ordered moment 0.17 μB (for Pt, magnetic diffuse neutron scattering).", "Measured on NiPt (disordered, Fm-3m): saturation moment per atom 0.25 μB (disordered, vibrating sample magnetometer).", "Measured on Ni0.5Pt0.5 (alloy, Fm-3m): saturation moment per atom 0.22 μB (average moment per atom)."], "ground_state": {"method": "r²SCAN", "program": "dft", "energy_above_hull_meV_per_atom": 20}, "notes_on_the_results": {"notes": ["By their coarse meshes of k-points, the list's energies can be several meV off.", "The polarisation is averaged over about 0.1 eV, and is negative since it favours the minority spin.", "The crystal lies 20 meV per atom above another structure of this formula, one from the Materials Project in space group P4/mmm.", "This is the lowest state found from ten collinear starts. The list's distances and energies, per Ni, are from rougher runs with fewer k-points, on the structure relaxed from parallel spins. With the two compared states relaxed and with the full k-points, the best other state of short period lies 115 meV per Ni higher. An order that turns over less often, as with two layers up and two down, lies closer to parallel spins, at +71 meV per Ni in the rougher runs, but isn't counted as the best other state. The list leaves out further states, from +121 up."]}}